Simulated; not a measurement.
{"formula": "Sb2AsS2", "space_group": "C2/m", "property": "core-level binding energy in X-ray photoemission", "of": {"line": "S 2p3/2"}, "method": {"name": "HSE06 without the valence electrons' spin–orbit coupling, with a core electron taken out of one atom in a supercell of 50 atoms, and the valence electrons relaxed (ΔSCF)", "program": "dft", "known_error": "In our tests without moments, this calculation in HSE06 missed 25 measured lines of B to Ti by 0.45 eV on average, mostly on the low side."}, "notes": ["The hole leaves the supercell charged. The DFT code adds 0.13 eV for its periodic images, with the electrons' permittivity of 12.5 to 16.1 that it gives in r²SCAN.", "Counted from the valence band's top, an energy tells as much of that top as of the atom's charge, and a spectrum that is counted from the Fermi level would lie higher.", "If the valence band's top is mainly of the p states of Sb, spin–orbit coupling would raise it, and the energy with it, by tenths of an eV.", "The sites of S are numbered as the structure lists them, and a value without a site is the mean over its atoms.", "The energies are the calculation's own, with no measured line to set their scale. In the supercell, the DFT code's search for a lower state of the electrons was off. Satellites, vibrations and surfaces are left out."], "caution": "The crystal's structure or ground state is in some doubt; see the notes after the results.", "structure": {"cell": {"a": 10.886, "b": 3.95, "c": 12.748, "beta": 116.45}, "sites": [["Sb", "4i", 0.0499, 0, 0.3301], ["Sb", "4i", 0.1909, 0, 0.1011], ["As", "4i", 0.3949, 0, 0.5117], ["S", "4i", 0.2037, 0, 0.737], ["S", "4i", 0.3996, 0, 0.0748]], "relaxed_in": "r²SCAN+rVV10", "starting_structure": "a measured one from the Crystallography Open Database"}, "values": {"binding_energy_from_the_valence_band_top_eV": 161.07, "binding_energy_from_the_valence_band_top_by_site_eV": {"S1": 161.11, "S2": 161.03}, "counted_from": "the valence band's top"}, "ground_state": {"method": "r²SCAN+rVV10", "program": "dft", "energy_above_hull_meV_per_atom": 0, "magnetic_order": "none"}, "notes_on_the_results": {"notes": ["The same calculation in plain r²SCAN gives a mean of 163.25 eV. Part of that difference is the core's own, and alike in all of the element's crystals.", "The remaining notes are on the crystal's structure and ground state.", "In r²SCAN+rVV10, a gap as narrow as this crystal's is often half the real one, or less."]}, "run_times": {"this_property": ["HSE06 single point (10 atoms, 40 k-points): 15 s on 16 vCPUs (AMD EPYC).", "r²SCAN DFPT permittivity and Born charges with their ground state (10 atoms, 144 k-points, 144-point k-mesh for the density and further k-points of its own for the field's response): 79 s on 16 vCPUs (AMD EPYC).", "pydefect, image-charge correction: 2 s on 4 vCPUs (Intel Xeon).", "HSE06 ΔSCF core-level binding energy from a ground state and a spin-polarised core-hole run, 2 runs (50 atoms, 8 k-points): 37 to 49 min each on 32 vCPUs (Intel Xeon).", "r²SCAN+rVV10 single point (10 atoms, 40 k-points): 8 s on 4 vCPUs (AMD EPYC).", "r²SCAN single point (10 atoms, 40 k-points): 6 s on 4 vCPUs (AMD EPYC).", "r²SCAN ΔSCF core-level binding energy from a ground state and a spin-polarised core-hole run, 2 runs (50 atoms, 8 k-points): 77 s to 1.8 min each on 16 vCPUs (AMD EPYC).", "Together these used 47 vCPU-hours."]}}